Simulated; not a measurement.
{"formula": "PbAl2GeO6", "space_group": "C2/c", "property": "band gap", "method": {"name": "HSE06, without phonons or spin–orbit coupling, but for the values that name the coupling", "program": "dft", "known_error": "In our tests on 56 compounds of Tl, Pb or Bi, HSE06 without spin–orbit coupling missed the measured gap by 0.5 eV on average, and was usually too wide."}, "notes": ["HSE06's band edges were sought on its k-mesh, at points where the ground state's bands lie at or near their edges, and where its own levels pointed to a narrower gap. So a place that symmetry doesn't fix is usually taken from those bands, and is only rough.", "The change that spin–orbit coupling makes to the gap is from HSE06 made self-consistent with it.", "In our tests on 16 gaps under 4 eV, HSE06 with the coupling was 0.2 eV narrower than measured on average, and it can be 1 eV narrower in an ionic crystal.", "Coordinates of k are in the reciprocal axes of the conventional cell."], "values": {"band_gap_eV": 5.11, "gap_type": "indirect", "valence_top_at": "near k = (0.5, 0, 0.33)", "conduction_bottom_at": "zone-boundary point k = (0.5, 0.5, 0)", "least_direct_gap_eV": 5.18, "least_direct_gap_at": "zone-boundary point k = (0, 1, 0)", "band_gap_with_spin_orbit_eV": 4.68, "least_direct_gap_with_spin_orbit_eV": 4.71}, "structure": {"cell": {"a": 9.571, "b": 11.131, "c": 5.62, "beta": 109.66}, "sites": [["Pb", "4e", 0, 0.1502, 0.25], ["Al", "8f", 0.2401, 0.0798, 0.8488], ["Ge", "4e", 0, 0.6984, 0.25], ["O", "8f", 0.0743, 0.3739, 0.0375], ["O", "8f", 0.1369, 0.208, 0.7041], ["O", "8f", 0.1849, 0.0243, 0.097]], "relaxed_in": "r²SCAN", "starting_structure": "a calculated one from the Alexandria database"}, "ground_state": {"method": "r²SCAN", "program": "dft", "energy_above_hull_meV_per_atom": 75, "band_gap_eV": 4.28, "band_gap_with_spin_orbit_eV": 3.86, "magnetic_order": "none"}, "run_times": {"this_property": ["HSE06 single point with band energies, 2 runs (20 atoms): 20 s (12 k-points, bands at 3 k-points) and 29 s (24 k-points, bands at 6 k-points) on 16 vCPUs (Intel Xeon).", "HSE06+SOC single point with band energies (20 atoms, 12 k-points, bands at 3 k-points): 1.9 min on 16 vCPUs (Intel Xeon).", "Together these used 43 vCPU-minutes."]}}